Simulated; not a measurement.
{"formula": "C10H11ClN3O4P", "space_group": "P-1", "property": "electric field gradients and quadrupole couplings", "method": {"name": "r²SCAN+rVV10", "program": "dft", "known_error": "In our tests on 74 crystals, 83 quadrupole couplings of various elements lay typically 10% from the measured ones, and within 25% four times in five, though small ones can be far off."}, "notes": ["The gradients are for atoms at rest. Vzz is the tensor's principal value of largest size. A coupling is the size of eQVzz/h, for the isotope's tabulated quadrupole moment Q (Stone, IAEA, INDC(NDS)-0833, 2021). A site's number counts its element's sites in the structure's order.", "Our tests had no ²H, and no ¹⁴N in a molecule. Where water or a CH₃, NH₃ or NH₄ group turns, a measured coupling is an average, and can be far smaller.", "The remaining notes are on the crystal's structure and ground state.", "In a crystal of molecules, the gap in r²SCAN+rVV10 was typically 35 to 45% narrower than by G₀W₀ in our tests."], "caution": "Some of these results are doubtful; see the notes after them.", "structure": {"cell": {"a": 5.58, "b": 8.869, "c": 13.491, "alpha": 107.01, "beta": 93.35, "gamma": 96.72}, "sites": [["C", "2i", 0.0116, 0.2458, 0.2618], ["C", "2i", 0.0167, 0.9783, 0.2718], ["C", "2i", 0.0969, 0.9159, 0.7676], ["C", "2i", 0.1284, 0.3244, 0.6047], ["C", "2i", 0.2277, 0.0255, 0.3385], ["C", "2i", 0.2244, 0.2951, 0.3298], ["C", "2i", 0.322, 0.4185, 0.0903], ["C", "2i", 0.3272, 0.1853, 0.3668], ["C", "2i", 0.3285, 0.9696, 0.835], ["C", "2i", 0.4218, 0.1373, 0.8669], ["H", "2i", 0.0611, 0.1458, 0.7507], ["H", "2i", 0.0738, 0.2122, 0.5436], ["H", "2i", 0.1747, 0.4201, 0.5706], ["H", "2i", 0.2067, 0.4436, 0.0307], ["H", "2i", 0.2574, 0.6998, 0.8208], ["H", "2i", 0.2775, 0.295, 0.0891], ["H", "2i", 0.2839, 0.3148, 0.6545], ["H", "2i", 0.3117, 0.9413, 0.3681], ["H", "2i", 0.3074, 0.4183, 0.3541], ["H", "2i", 0.3365, 0.2351, 0.8549], ["H", "2i", 0.5123, 0.4446, 0.08], ["P", "2i", 0.0235, 0.5308, 0.2207], ["O", "2i", 0.0786, 0.6444, 0.3364], ["O", "2i", 0.1384, 0.4139, 0.8473], ["O", "2i", 0.2922, 0.524, 0.193], ["O", "2i", 0.4455, 0.8747, 0.8624], ["N", "2i", 0.0957, 0.647, 0.7766], ["N", "2i", 0.176, 0.8021, 0.0397], ["N", "2i", 0.3627, 0.825, 0.0819], ["Cl", "2i", 0.4148, 0.7492, 0.5453]], "relaxed_in": "r²SCAN+rVV10", "starting_structure": "a measured one from the Crystallography Open Database"}, "values": {"sites": {"C1": {"Vzz_1e21_V_per_m2": -2.8, "asymmetry": 0.63}, "C2": {"Vzz_1e21_V_per_m2": 3.43, "asymmetry": 0.12}, "C3": {"Vzz_1e21_V_per_m2": 1.23, "asymmetry": 0.78}, "C4": {"Vzz_1e21_V_per_m2": 5.24, "asymmetry": 0.03}, "C5": {"Vzz_1e21_V_per_m2": 1.93, "asymmetry": 0.37}, "C6": {"Vzz_1e21_V_per_m2": 1.49, "asymmetry": 0.23}, "C7": {"Vzz_1e21_V_per_m2": 5.78, "asymmetry": 0.05}, "C8": {"Vzz_1e21_V_per_m2": -3.84, "asymmetry": 0.49}, "C9": {"Vzz_1e21_V_per_m2": 3.57, "asymmetry": 0.18}, "C10": {"Vzz_1e21_V_per_m2": 4.22, "asymmetry": 0.26}, "H1": {"Vzz_1e21_V_per_m2": 2.82, "asymmetry": 0.08, "isotope": "2H", "quadrupole_coupling_size_MHz": 0.195, "highest_NQR_line_MHz": 0.15}, "H2": {"Vzz_1e21_V_per_m2": 2.76, "asymmetry": 0.1, "isotope": "2H", "quadrupole_coupling_size_MHz": 0.191, "highest_NQR_line_MHz": 0.148}, "H3": {"Vzz_1e21_V_per_m2": 2.71, "asymmetry": 0.09, "isotope": "2H", "quadrupole_coupling_size_MHz": 0.187, "highest_NQR_line_MHz": 0.145}, "H4": {"Vzz_1e21_V_per_m2": 2.65, "asymmetry": 0.09, "isotope": "2H", "quadrupole_coupling_size_MHz": 0.183, "highest_NQR_line_MHz": 0.141}, "H5": {"Vzz_1e21_V_per_m2": 2.75, "asymmetry": 0.19, "isotope": "2H", "quadrupole_coupling_size_MHz": 0.19, "highest_NQR_line_MHz": 0.152}, "H6": {"Vzz_1e21_V_per_m2": 2.69, "asymmetry": 0.11, "isotope": "2H", "quadrupole_coupling_size_MHz": 0.186, "highest_NQR_line_MHz": 0.145}, "H7": {"Vzz_1e21_V_per_m2": 2.66, "asymmetry": 0.1, "isotope": "2H", "quadrupole_coupling_size_MHz": 0.184, "highest_NQR_line_MHz": 0.142}, "H8": {"Vzz_1e21_V_per_m2": 2.88, "asymmetry": 0.08, "isotope": "2H", "quadrupole_coupling_size_MHz": 0.199, "highest_NQR_line_MHz": 0.153}, "H9": {"Vzz_1e21_V_per_m2": 2.86, "asymmetry": 0.11, "isotope": "2H", "quadrupole_coupling_size_MHz": 0.197, "highest_NQR_line_MHz": 0.153}, "H10": {"Vzz_1e21_V_per_m2": 2.65, "asymmetry": 0.2, "isotope": "2H", "quadrupole_coupling_size_MHz": 0.183, "highest_NQR_line_MHz": 0.146}, "H11": {"Vzz_1e21_V_per_m2": 2.69, "asymmetry": 0.08, "isotope": "2H", "quadrupole_coupling_size_MHz": 0.186, "highest_NQR_line_MHz": 0.143}, "P": {"Vzz_1e21_V_per_m2": -4.66, "asymmetry": 0.15}, "O1": {"Vzz_1e21_V_per_m2": 15.5, "asymmetry": 0.7, "isotope": "17O", "quadrupole_coupling_size_MHz": 9.6, "highest_NQR_line_MHz": 2.67}, "O2": {"Vzz_1e21_V_per_m2": 6.97, "asymmetry": 0.23, "isotope": "17O", "quadrupole_coupling_size_MHz": 4.31, "highest_NQR_line_MHz": 1.28}, "O3": {"Vzz_1e21_V_per_m2": 14.9, "asymmetry": 0.73, "isotope": "17O", "quadrupole_coupling_size_MHz": 9.24, "highest_NQR_line_MHz": 2.56}, "O4": {"Vzz_1e21_V_per_m2": -14.8, "asymmetry": 0.27, "isotope": "17O", "quadrupole_coupling_size_MHz": 9.16, "highest_NQR_line_MHz": 2.71}, "N1": {"Vzz_1e21_V_per_m2": -7.17, "asymmetry": 0.57, "isotope": "14N", "quadrupole_coupling_size_MHz": 3.54, "highest_NQR_line_MHz": 3.16}, "N2": {"Vzz_1e21_V_per_m2": 9.09, "asymmetry": 0.06, "isotope": "14N", "quadrupole_coupling_size_MHz": 4.49, "highest_NQR_line_MHz": 3.44}, "N3": {"Vzz_1e21_V_per_m2": -1.94, "asymmetry": 0.91, "isotope": "14N", "quadrupole_coupling_size_MHz": 0.957, "highest_NQR_line_MHz": 0.936}, "Cl": {"Vzz_1e21_V_per_m2": 34.4, "asymmetry": 0.12, "Vzz_axis": "towards a neighbouring C", "isotope": "35Cl", "quadrupole_coupling_size_MHz": 68.0, "highest_NQR_line_MHz": 34.1}}}, "ground_state": {"method": "r²SCAN+rVV10", "program": "dft", "energy_above_hull_meV_per_atom": 351, "magnetic_order": "none"}, "notes_on_the_results": {"notes": ["By Löwdin's projections, Cl's p orbital along the axis of Vzz holds 1.28 electrons, and the two across it 1.94 each on average. These counts move charge from anions to cations, so they compare only between sites with like neighbours, and to about 0.03 electron. In our tests such counts followed large changes of a gradient, but not always those of about 10%.", "Where the asymmetry is near 1, Vzz's sign and axis say little.", "The remaining notes are on the crystal's structure and ground state.", "Its volume ends 8% smaller than in the measured structure from which it began. The calculation leaves out thermal and zero-point expansion."]}, "run_times": {"this_property": ["r²SCAN+rVV10 single point with electric field gradients (60 atoms, 80 k-points): 37 s on 16 vCPUs (Intel Xeon).", "r²SCAN+rVV10 single point (60 atoms, 80 k-points): 69 s on 16 vCPUs (Intel Xeon).", "Together these used 28 vCPU-minutes."]}}